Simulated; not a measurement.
{"formula": "K2NiIO6", "space_group": "C2/m", "property": "electric field gradients and quadrupole couplings", "method": {"name": "r²SCAN", "program": "our DFT code", "known_error": "In our tests on 74 crystals, none a known magnet or with a U, 83 quadrupole couplings lay typically 10% from the measured ones, but small ones can be far off, and in four salts with nearly degenerate d orbitals Fe's Mössbauer splittings were mostly 1.6 to 3 times too large."}, "notes": ["The gradients are for atoms at rest. Vzz is the tensor's principal value of largest size. A coupling is the size of eQVzz/h, for the isotope's tabulated quadrupole moment Q (Stone, IAEA, INDC(NDS)-0833, 2021). A site's number counts its element's sites in the structure's order.", "Spin–orbit coupling is left out, which can move the gradients at and beside I. In our tests it moved some heavy elements' by next to nothing, and Bi's in Bi₂Se₃ by over half.", "The gradient at Ni is less sure than the known error says. In our repeats of gradients over 0.3 × 10²¹ V/m² that passed our other checks, our DFT code's and VASP's sizes differed by over a quarter at 17 of 48 sites of Ni and 12 of 44 of Ir, against 4% of all others.", "The gradients are those of the magnetic state, whose order, uneven filling of the orbitals or slight distortion can give a site a gradient or an asymmetry that the structure's symmetry forbids. Where it makes a site's atoms differ, the largest is given. An NQR line leaves out the hyperfine field of that order, which would split it.", "The remaining notes are on the crystal's structure and ground state.", "r²SCAN can choose the wrong magnetic order, or give one to a crystal that really has none."], "caution": "The crystal's structure or ground state is in some doubt; see the notes after the results.", "values": {"sites": {"K": {"Vzz_1e21_V_per_m2": 1.45, "asymmetry": 0.53, "isotope": "39K", "quadrupole_coupling_size_MHz": 2.11, "highest_NQR_line_MHz": 1.1}, "Ni": {"Vzz_1e21_V_per_m2": -6.42, "asymmetry": 0.31, "isotope": "61Ni", "quadrupole_coupling_size_MHz": 25.2, "highest_NQR_line_MHz": 12.8}, "I": {"Vzz_1e21_V_per_m2": -10.3, "asymmetry": 0.04, "Vzz_axis": "towards a neighbouring O", "isotope": "127I", "quadrupole_coupling_size_MHz": 172, "highest_NQR_line_MHz": 51.4}, "O1": {"Vzz_1e21_V_per_m2": 13.8, "asymmetry": 0.49, "isotope": "17O", "quadrupole_coupling_size_MHz": 8.53, "highest_NQR_line_MHz": 2.45}, "O2": {"Vzz_1e21_V_per_m2": -13.4, "asymmetry": 0.58, "isotope": "17O", "quadrupole_coupling_size_MHz": 8.28, "highest_NQR_line_MHz": 2.35}}}, "structure": {"cell": {"a": 10.468, "b": 5.783, "c": 5.154, "beta": 98.43}, "sites": [["K", "4i", 0.3325, 0, 0.7928], ["Ni", "2a", 0, 0, 0], ["I", "2c", 0, 0, 0.5], ["O", "4i", 0.1493, 0, 0.3429], ["O", "8j", 0.0633, 0.215, 0.7709]], "relaxed_in": "r²SCAN", "starting_structure": "a calculated one from the Alexandria database"}, "ground_state": {"method": "r²SCAN", "program": "our DFT code", "energy_above_hull_meV_per_atom": 76, "magnetic_order": "antiferromagnetic"}, "notes_on_the_results": {"notes": ["By Löwdin's projections, I's p orbital along the axis of Vzz holds 0.84 electrons, and the two across it 0.85 each on average. These counts move charge from anions to cations, so they compare only between sites with like neighbours, and to about 0.03 electron. In our tests an imbalance of under 0.2 electron followed the gradient poorly.", "The remaining notes are on the crystal's structure and ground state.", "The crystal's relaxation began in space group P-3m1 with 10 atoms in the primitive cell, and didn't keep that symmetry.", "Without a U, the gap in r²SCAN of a compound with moments on an open d shell can be several times too narrow."]}, "run_times": {"this_property": ["Our DFT code, r²SCAN single point with electric field gradients (20 atoms, 147 k-points, spin-polarised): 26 s on 16 vCPUs (Intel Xeon).", "Our DFT code, r²SCAN single point (20 atoms, 147 k-points, spin-polarised): 34 s on 16 vCPUs (Intel Xeon).", "Together these used 16 vCPU-minutes."]}}